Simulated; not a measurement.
{"formula": "La2Zr2O7", "space_group": "Fd-3m", "property": "point defect", "of": {"defect": "La on Zr's site"}, "method": {"name": "HSE06 supercell at one k-point, with the atoms held where r²SCAN left them after a search in PBEsol, and corrected for its size", "program": "VASP 6.6.1, with our DFT code for the band gap and the permittivities, and pydefect 0.10.1 for the correction", "known_error": "This sort of defect wasn't checked systematically, but donors' levels deeper than 0.1 eV were 0.3 eV from measured ones on average, and anion vacancies' 0.5 eV; it binds localised holes less deeply than our study in r²SCAN, by up to 2 eV in the widest gaps."}, "notes": ["Each charge's spin was chosen in PBEsol, at a k-point that splits degenerate levels, so a higher one may be the true one. Only the nearest neighbours are listed, so longer bonds may be left out.", "The remaining notes are on the crystal's structure and ground state.", "The gap in r²SCAN is typically 20 to 30% too narrow, by our tests."], "caution": "Some of these results are doubtful; see the notes after them.", "values": {"host_band_gap_eV": 5.6, "stable_charges": null, "transition_levels": [{"charges": "+3/+2", "above_valence_band_eV": 0.3, "below_conduction_band_eV": 5.31}, {"charges": "+2/-1", "above_valence_band_eV": null, "below_conduction_band_eV": null}, {"charges": "-1/-2", "above_valence_band_eV": 4.91, "below_conduction_band_eV": 0.69}]}, "structure": {"origin_choice": 2, "cell": {"a": 10.814}, "sites": [["La", "16c", 0, 0, 0], ["Zr", "16d", 0.5, 0.5, 0.5], ["O", "8a", 0.125, 0.125, 0.125], ["O", "48f", 0.4184, 0.125, 0.125]], "relaxed_in": "r²SCAN", "starting_structure": "a measured one from the Crystallography Open Database"}, "ground_state": {"method": "r²SCAN", "program": "our DFT code", "energy_above_hull_meV_per_atom": 0, "magnetic_order": "none"}, "notes_on_the_results": {"notes": ["Charges from +3 to −2 were calculated, in a supercell of 88 atoms whose images lie 10.8 Å apart. There, at one mean-value k-point, away from Γ, VASP relaxed 17 defect structures with PBEsol, and then, with r²SCAN, the best at each charge that the defect held. A relaxation stops, often at its first step in the second functional, once it is predicted to gain under 4 meV more in the first or 8 meV in the second, and that gain is counted. One that runs out of steps may have up to 50 meV left. The size correction (after Kumagai and Oba) uses a static permittivity of 30.", "VASP then ran HSE06 on seven of the defect's structures and on the perfect cell, with the atoms held. Those are the states that were stable in r²SCAN or might become so, and the hybrid hasn't tested any other charge. The valence-band top is the perfect cell's highest level, moved by r²SCAN's step from its k-point to the true top, and the gap of 5.6 eV is HSE06's by our DFT code.", "The study in r²SCAN has these doubts. The closed shell at a charge of +1 came out unstable beside a stable open one, from whose structure it wasn't started. So a lower form or spin of it may have been missed, and its energy and levels aren't settled. By this method a hole also traps itself in the perfect crystal, by 0.59 eV, so no more than the rest of its depth binds it to the defect. The hybrid ran only on its structures, so a level beside a charge of +1 isn't settled here either.", "As the Fermi level rises through the gap, the defect's charge seems to go from +3 to +2, then −1, then −2. (+3/+2) lies 0.30 eV above the valence-band top and 5.31 eV below the conduction-band bottom. (+2/−1) isn't settled, and came out 0.96 eV above the valence-band top and 4.65 eV below the conduction-band bottom. It takes more than one electron at once (negative U), and there the charge +1 lies 0.30 eV higher and 0 lies 0.13 eV higher. (−1/−2) lies 4.91 eV above the valence-band top and 0.69 eV below the conduction-band bottom.", "Counting from the valence-band top, the study from r²SCAN's energies, in the same gap, has (+2/0) unsettled at 0.93 eV; (0/−1) at 1.02 eV; (−1/−2) at 4.78 eV. That study's energy at a charge of 0 isn't plain r²SCAN's, whose self-interaction tends to spread a carrier. The trapped hole's energy is taken from its orbital, as calculated in the same structure without that carrier. Not all of that study's levels are settled.", "At a charge of −1, it has 6 O at 2.35 Å, where Zr had 6 O at 2.11 Å. At a charge of −2, with one unpaired electron and 76% of the atoms' spin on three Zr and one La, it has 6 O at 2.35 to 2.38 Å, where Zr had 6 O at 2.11 Å. At a charge of +2, with one unpaired electron and 89% of the atoms' spin on three O, it has 7 O at 2.27 to 2.54 Å, where Zr had 6 O at 2.11 Å, and lies 0.4 Å off the site, and one O atom has moved 1.9 Å off its site. At a charge of +3, with two unpaired electrons and 71% of the atoms' spin on four O, it has 6 O at 2.21 to 2.51 Å, where Zr had 6 O at 2.11 Å, and lies 0.6 Å off the site, and 2 O atoms have moved 0.9 to 1.0 Å off their sites.", "At a charge of +3, HSE06 leaves a force of 1.8 eV/Å, net of any in the perfect cell, on an atom, so that state might gain up to some tenths of an eV by relaxing. With self-interaction taken out, the study in r²SCAN traps a hole 1.02 eV from the valence-band top, at a charge of 0. Methods can differ by half an eV or more on such a carrier, even on one structure.", "Where La has a partly filled d or f shell, its levels are less sure, since its structures and spins are r²SCAN's, and a hybrid too can misplace such a shell. That near the valence-band top, and at so high a charge, (+3/+2) may not lie in the gap at all, given the error of the correction for the cell's size.", "In the study in r²SCAN, the last electron at a charge of −2 is bound hardly more deeply, if at all, than one that traps itself in the perfect crystal, which gains perhaps 0.85 eV with its self-interaction avoided. So it may belong or pass to the host, and that charge may not be stable. HSE06 often makes so wide a gap too narrow, by a few tenths of an eV or, in the widest, by over 2 eV, so levels may lie further from one edge or both than is given, and one just inside the true gap may be missed.", "The remaining notes are on the crystal's structure and ground state.", "Learned potentials relaxed some other structures of this formula and put them higher, and DFT didn't calculate them, so one may still be lower."]}, "run_times": {"this_property": ["Our DFT code, r²SCAN single point (22 atoms, 3×3×3 k-mesh): 5 s on 4 vCPUs (AMD EPYC).", "Our DFT code, HSE06 single point (22 atoms, 16 k-points): 23 s on 16 vCPUs (AMD EPYC).", "Our DFT code, r²SCAN single point with band energies (22 atoms, 4×4×4 k-mesh, bands at 4 k-points): 12 s on 4 vCPUs (AMD EPYC).", "Our DFT code, r²SCAN DFPT Γ-point phonons, permittivity and Born charges with their ground state (22 atoms, 3×3×3 k-mesh, further k-points of its own for the field's response): 35 s on 16 vCPUs (AMD EPYC).", "pydefect, finite-size charge corrections, 31 runs: 2 to 5 s each on 4 vCPUs, summing to 93 s.", "Its runs, timed or not, include those on the perfect crystal, and the semilocal search for the defect's structures."]}}